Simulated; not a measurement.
{"formula": "Cr4SnTe8", "space_group": "R-3m", "property": "band gap", "method": {"name": "HSE06, without phonons or spin–orbit coupling", "program": "dft", "known_error": "In our tests HSE06 left no gap in two magnets that are measured to have one of about 1 eV or more."}, "notes": ["The calculation keeps the crystal's symmetry, so it could miss a gap that needs orbitals or charges to order, or atoms to pair.", "The remaining notes are on the crystal's structure and ground state.", "r²SCAN+rVV10 can give a metal moments that are too large, or that the real one lacks, and can choose the wrong order."], "structure": {"cell": {"a": 7.747, "c": 21.558}, "sites": [["Cr", "3a", 0, 0, 0], ["Cr", "9e", 0.5, 0, 0], ["Sn", "3b", 0, 0, 0.5], ["Te", "6c", 0, 0, 0.259], ["Te", "18h", 0.1671, 0.8329, 0.5947]], "relaxed_in": "r²SCAN+rVV10", "starting_structure": "a calculated one from the Alexandria database"}, "values": {"band_gap_eV": 0.0}, "ground_state": {"method": "r²SCAN+rVV10", "program": "dft", "energy_above_hull_meV_per_atom": 56, "band_gap_eV": 0.0, "band_gap_with_spin_orbit_eV": 0.0, "magnetic_order": "ferromagnetic"}, "notes_on_the_results": {"notes": ["Neither spin has a gap at the Fermi level in HSE06."]}, "run_times": {"this_property": ["HSE06 single point with band energies (13 atoms, 50 k-points, bands at 7 k-points, spin-polarised): 1.9 min on 16 vCPUs (AMD EPYC).", "HSE06 single point with band energies (13 atoms, 50 k-points, bands at 7 k-points, spin-polarised): 3.1 min on 32 vCPUs (Intel Xeon).", "PBEsol+U single point, 6 runs (13 atoms, 2×2×2 k-mesh, spin-polarised): 9 to 22 s each on 4 vCPUs (Intel Xeon), summing to 1.8 min.", "PBEsol+U search for the lowest filling of the orbitals (13 atoms, 2×2×2 k-mesh, spin-polarised, light settings): 5.6 min on 4 vCPUs (Intel Xeon).", "Together these used 2.6 vCPU-hours."]}}